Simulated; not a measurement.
{"formula": "C10H7BrClNO", "space_group": "P-1", "property": "band gap under pressure", "method": {"name": "r²SCAN+rVV10, from cells of slightly less and more volume with the shape and atoms relaxed, at 0 K", "program": "dft", "known_error": "In our tests of r²SCAN on nine mostly stiff crystals without moments, the gap's dE/d ln V was on average 1.0 eV from the measured one and its dE/dP 7 meV per GPa, though a soft crystal's error per GPa can be many times that."}, "notes": ["Its molecules, chains or layers are only weakly bound to one another, so the modulus, and any slope per GPa, is rough.", "The remaining notes are on the crystal's structure and ground state.", "In a crystal of molecules, the gap in r²SCAN+rVV10 was typically 35 to 45% narrower than by G₀W₀ in our tests."], "caution": "Some of these results are doubtful; see the notes after them.", "values": {"gap_slope_with_pressure_meV_per_GPa": -90.6, "gap_slope_with_log_volume_eV": 1.04, "least_direct_gap_slope_with_log_volume_eV": 0.05, "hydrostatic_bulk_modulus_GPa": 11.5}, "structure": {"cell": {"a": 5.487, "b": 7.25, "c": 12.217, "alpha": 89.72, "beta": 98.19, "gamma": 99.35}, "sites": [["C", "2i", 0.016, 0.2398, 0.0294], ["C", "2i", 0.0591, 0.142, 0.2194], ["C", "2i", 0.0855, 0.8555, 0.8833], ["C", "2i", 0.1335, 0.7587, 0.078], ["C", "2i", 0.1559, 0.6082, 0.355], ["C", "2i", 0.2093, 0.693, 0.2516], ["C", "2i", 0.2628, 0.332, 0.0462], ["C", "2i", 0.3052, 0.2334, 0.2338], ["C", "2i", 0.408, 0.3301, 0.1485], ["C", "2i", 0.4182, 0.7892, 0.2169], ["H", "2i", 0.0155, 0.932, 0.7123], ["H", "2i", 0.0367, 0.4724, 0.3446], ["H", "2i", 0.2759, 0.9298, 0.8977], ["H", "2i", 0.3262, 0.6008, 0.411], ["H", "2i", 0.3414, 0.4018, 0.978], ["H", "2i", 0.3997, 0.1719, 0.7352], ["H", "2i", 0.4, 0.5997, 0.8378], ["O", "2i", 0.0239, 0.6733, 0.1623], ["N", "2i", 0.3682, 0.8293, 0.1071], ["Br", "2i", 0.0365, 0.2426, 0.5597], ["Cl", "2i", 0.4939, 0.2236, 0.3598]], "relaxed_in": "r²SCAN+rVV10", "starting_structure": "a measured one from the Crystallography Open Database"}, "ground_state": {"method": "r²SCAN+rVV10", "program": "dft", "energy_above_hull_meV_per_atom": 314, "band_gap_eV": 2.77, "magnetic_order": "none"}, "notes_on_the_results": {"notes": ["With 2% less and more volume (steps of 0.02 in ln V), and the shape and atoms relaxed, the pressure changes by +0.25 and −0.21 GPa, which is a bulk modulus of 11.5 GPa. Each 1% of volume changes a by 0.43%, b by 0.41% and c by 0.22%, and the angles too.", "The r²SCAN+rVV10 gap changes by −23 meV when squeezed and by +19 meV when stretched, so dE/d ln V is 1.04 eV and dE/dP is −90.6 meV per GPa.", "The least direct gap changes by 0 meV when squeezed and by +2 meV when stretched, so its dE/d ln V is 0.05 eV and its dE/dP is −4.7 meV per GPa. The two sides differ, so that slope is rough.", "A slope of under 1 eV in the volume is within the method's error, so even its sign is unsure.", "The remaining notes are on the crystal's structure and ground state.", "Its volume ends 8% smaller than in the measured structure from which it began. The calculation leaves out thermal and zero-point expansion."]}, "run_times": {"this_property": ["r²SCAN+rVV10 relaxation in a fixed cell, 11 runs (42 atoms, 100 k-points): from 30 s (1 step) to 94 s (9 steps) on 16 vCPUs (Intel Xeon), summing to 12 min.", "r²SCAN+rVV10 single point with band energies, 3 runs (42 atoms, 24 k-points, bands at 38 k-points): 12 to 18 s each on 16 vCPUs (Intel Xeon), summing to 42 s.", "Together these used 3.4 vCPU-hours."]}}